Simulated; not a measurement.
{"formula": "CePt2Sn", "space_group": "P6_3/mmc", "property": "band gap", "method": {"name": "HSE06, without phonons or spin–orbit coupling", "program": "dft", "known_error": "In our tests HSE06 closed several narrow gaps, of up to 0.3 eV, and an optical one of 0.75 eV. A zero can also be false where the real crystal has a lower symmetry."}, "notes": ["The remaining notes are on the crystal's structure and ground state.", "r²SCAN leaves the 4f electron of trivalent Ce at the Fermi level, which can make an insulator a metal. A partly filled 4f shell has several states in r²SCAN, and a calculation can end in one that is up to 0.1 eV per atom above the lowest.", "r²SCAN can give a metal moments that are too large, or that the real one lacks, and can choose the wrong order."], "caution": "The crystal's structure or ground state is in some doubt; see the notes after the results.", "values": {"band_gap_eV": 0.0}, "structure": {"cell": {"a": 4.588, "c": 9.316}, "sites": [["Ce", "2c", "1/3", "2/3", 0.25], ["Pt", "4f", "1/3", "2/3", 0.5863], ["Sn", "2a", 0, 0, 0]], "relaxed_in": "r²SCAN", "starting_structure": "a calculated one from the Alexandria database"}, "ground_state": {"method": "r²SCAN", "program": "dft", "energy_above_hull_meV_per_atom": 11, "band_gap_eV": 0.0, "band_gap_with_spin_orbit_eV": 0.0, "magnetic_order": "antiferromagnetic", "kind_of_order_is_decided_in_this_method": false}, "notes_on_the_results": {"notes": ["The remaining notes are on the crystal's structure and ground state.", "The magnetic order is undecided, since the lowest states are too close to rank with confidence."]}, "run_times": {"this_property": ["HSE06 single point with band energies, 2 runs (16 atoms, 72 k-points, bands at 5 k-points, spin-polarised): 6.5 to 22 min each on 32 vCPUs (Intel Xeon).", "PBEsol+U single point, 3 runs (16 atoms, 16 k-points, spin-polarised): 20 s to 1.7 min each on 4 vCPUs (Intel Xeon), summing to 2.4 min.", "PBEsol+U search for the lowest filling of the orbitals (16 atoms, 16 k-points, spin-polarised, light settings): 54 s on 4 vCPUs (Intel Xeon).", "Together these used 16 vCPU-hours."]}}